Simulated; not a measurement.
{"formula": "VPt12Al3", "space_group": "P4/mmm", "property": "magnetic ground state among collinear orders", "method": {"name": "r²SCAN", "program": "dft", "known_error": "On metals of V to Ni other than oxides and halides in our tests, it told rightly whether a magnet has a net moment or is an antiferromagnet in 82 of 96, made strong magnets' net moments 14% too large on average, and gave moments to 13 of 22 that have no magnetic order. Its competing phases and elements may have used any of our builds. Put on one zero, their energies agreed within 0.13 meV per atom in nine of ten, but about one magnetic run in fifty ended in another state."}, "notes": ["The moments are spins alone, and a site's is that within a sphere whose radius is about 0.4 of its atom's shortest bond.", "A label such as Pt1 counts that element's sites, in the structure's order.", "The values with spin–orbit coupling rest on a further run, with no atom moved and the spins started along c. All the others leave it out.", "Plain r²SCAN's moments in the antiferromagnetic metals that we tested were about right where the measured ones are large, but 1 to 2 μB too high where those are about 2 μB or less. Plain r²SCAN also gives moments, small or large, to many metals that have no magnetic order."], "caution": "Some of these results are doubtful; see the notes after them.", "values": {"magnetic_order": "antiferromagnetic", "kind_of_order_is_decided_in_this_method": false, "net_moment_μB_per_formula_unit": 0.0, "site_moments_μB": {"V": [1.3, -1.3], "Pt1": [0.08, -0.08], "Pt3": [0.04, -0.04], "Pt4": [0.05, -0.05]}, "with_spin_orbit": {"sizes_of_spin_moments_μB": {"V": 1.28}}, "without_it_on_the_same_k_points": {"sizes_of_spin_moments_μB": {"V": 1.28}}, "list_of_orders": [{"order": "parallel spins", "energy_meV_per_magnetic_atom": 0}, {"order": "the ground state's order (spins opposed in none of the V–V pairs at 3.89 Å and all at 15.56 Å)", "energy_meV_per_magnetic_atom": 0.6}, {"order": "spins opposed in all of the V–V pairs at 3.89 Å and half at 15.56 Å", "energy_meV_per_magnetic_atom": 33}, {"order": "spins opposed in all of the V–V pairs at 3.89 Å and all at 15.56 Å", "energy_meV_per_magnetic_atom": 41}]}, "structure": {"cell": {"a": 3.891, "c": 15.557}, "sites": [["V", "1a", 0, 0, 0], ["Pt", "1c", 0.5, 0.5, 0], ["Pt", "1d", 0.5, 0.5, 0.5], ["Pt", "2h", 0.5, 0.5, 0.2492], ["Pt", "4i", 0, 0.5, 0.1236], ["Pt", "4i", 0, 0.5, 0.375], ["Al", "1b", 0, 0, 0.5], ["Al", "2g", 0, 0, 0.2538]], "relaxed_in": "r²SCAN", "starting_structure": "a calculated one from the Alexandria database"}, "ground_state": {"method": "r²SCAN", "program": "dft", "energy_above_hull_meV_per_atom": 3}, "notes_on_the_results": {"notes": ["By their coarse meshes of k-points, the list's energies can be several meV off.", "The magnetic order is undecided, since the lowest states are too close to rank with confidence. One of them has a net moment of 0.9 μB per formula unit, and the values are for another. Spins are parallel out to 14.03 Å, and opposed in 1/3 of the V–V pairs at 15.56 Å and in half at 16.04 Å. The spins form alternating (001) layers, 15.6 Å apart.", "This is the lowest state found from eight collinear starts. The list's distances and energies, per V, are from rougher runs with fewer k-points, on the structure relaxed from parallel spins. With the full k-points, and relaxed only where that promised a gain, this state lies 0.6 meV per V below parallel spins. Relaxing this order promised next to no gain, so its structure is the one to which the parallel start relaxed. The list leaves out further states, from +42 up."]}}